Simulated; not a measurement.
{"formula": "BeBr2", "space_group": "Ibam", "property": "relaxed structure and ground state", "method": {"name": "r²SCANh", "program": "dft", "in_general": "The crystal is relaxed with density functional theory in a plane-wave PAW code, using r²SCANh, a hybrid of r²SCAN with a tenth of exact exchange, with spin. DFT starts from a learned potential's guess (PET-MAD or PET-OMat) where that lies near the starting structure, and from the starting structure too where the guess goes far. A few collinear magnetic orders are tried wherever a moment survives, and the relaxation keeps the starting symmetry unless such an order lowers it. All this is at 0 K, for perfectly ordered crystals, without zero-point energy, spin–orbit coupling, a Hubbard U or long-range dispersion forces. Here r²SCAN relaxes each crystal first and searches its magnetic orders. r²SCANh then relaxes it again on a coarser k-mesh, and its energy is corrected to the usual mesh by the change that r²SCAN shows between the two. That leaves an error of about 2 meV per atom in an insulator, and up to 20 in a metal. Where both functionals give a crystal no moments and a gap of over 0.15 eV, and r²SCAN shows that the coarser mesh displaces its structure, that is corrected in the same way."}, "values": {"volume_Å3_per_atom": 29.03, "density_g_per_cm3": 3.22, "formation_energy_eV_per_atom": -1.191, "band_gap_eV": 6.62, "least_direct_gap_eV": 6.89, "magnetic_order": "none"}, "structure": {"cell": {"a": 5.801, "b": 10.813, "c": 5.554}, "sites": [["Be", "4a", 0, 0, 0.25], ["Br", "8j", 0.206, 0.1108, 0]], "relaxed_in": "r²SCANh", "starting_structure": "a measured one from the Crystallography Open Database", "before_relaxation": {"space_group": "Ibam", "cell": {"a": 5.569, "b": 10.405, "c": 5.543}, "sites": [["Be", "4a", 0, 0, 0.25], ["Br", "8j", 0.2142, 0.115, 0]]}}, "measured": ["Measured at an unlisted temperature: a = 5.569 Å, b = 10.405 Å and c = 5.543 Å (Zhurnal Neorganicheskoi Khimii 45, 1619, 2000; COD 1526850). The relaxed volume is 8.5% larger. In the measured cell, the relaxed fractional coordinates put every atom within 0.07 Å of its measured place."], "notes_on_the_results": {"notes": ["Relaxed BeBr₂: space group Ibam, 6 atoms in the primitive cell, 29.03 Å³ per atom, 3.22 g/cm³", "Neighbours: Be has 4 Br at 2.19 Å [BeBr₄ tetrahedron, angles 101 to 114°]. Br has 2 Be at 2.19 Å (79° apart). The shortest Be–Be distance is 2.78 Å.", "The strongest bonds, judged by their lengths, form chains, and the shortest contact between those is Br–Br at 4.13 Å.", "Formation energy: −1.191 eV per atom, from hcp Be (space group P6_3/mmc) and solid Br₂ (space group Cmce).", "Magnetism: no moments.", "r²SCAN had relaxed the crystal to 28.71 Å³ per atom.", "Band gap (r²SCANh): 6.62 eV, indirect, from a point near k = (0.54, 0, 0) to Γ. The least direct gap is 6.89 eV, at Γ. On this structure r²SCAN's gap is 5.97 eV, and its least direct gap is 6.26 eV. Here k is in the reciprocal axes of the conventional cell."]}, "run_times": {"this_calculation": ["r²SCAN single point, 3 runs (6 atoms): from 3 s (16 k-points) to 6 s (240 k-points) on 4 vCPUs (AMD EPYC), summing to 14 s.", "r²SCAN relaxation, 2 runs (6 atoms): 5 s (72 k-points, 6 steps) and 6 s (245 k-points, 2 steps) on 4 vCPUs (AMD EPYC).", "r²SCANh relaxation (6 atoms, 16 k-points, 5 steps): 7 s on 16 vCPUs (AMD EPYC).", "r²SCAN single point with band energies, 2 runs (6 atoms, 72 k-points): 5 s (bands at 11 k-points) and 7 s (bands at 76 k-points) on 4 vCPUs (AMD EPYC).", "r²SCANh single point with band energies (6 atoms, 32 k-points, bands at 4 k-points): 7 s on 16 vCPUs (AMD EPYC).", "Together these used 6.2 vCPU-minutes."]}}